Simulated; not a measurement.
{"material": "amorphous LuTbO₃ on GaN", "family": "amorphous insulators on GaN and silicon carbide", "design": {"channel": "GaN", "host": "Tb", "guest": "Lu", "share": 0.5, "nitrogen": 0}, "what": "one cell of amorphous LuTbO₃", "formula": "Lu20Tb20O60", "method": "Quenched from the melt with the learned potential PET-MAD, which also gave the vibrations, and relaxed with its cell in r²SCAN (our DFT code). The gap with vibrations is from one snapshot, so its difference from the gap at rest is noisy. A gap is at Γ. It passes over one filled level for every 20 anions, and up to as many empty ones that are spread over fewer than ten atoms. The optical permittivity is from r²SCAN in VASP.", "check_against_measurements": {"summary": "Barriers for holes were compared with 18 photoemission values from three groups, mostly of simple oxides on GaN. A change of insulator within one group's values was 0.63 eV off, against 1.03 eV for predicting no change, but among the metal oxides alone it was hardly better than predicting no change. Barriers for electrons failed the same check (1.6 eV off, no better than no change), and oxynitrides, the interface's own dipole and the other properties are unchecked.", "properties": {"barrier for holes": {"bar": "missed, with an error in a change of 0.63 eV, where 0.5 was allowed and predicting no change gives 1.03", "least_change_taken_as_resolved": "0.65 eV"}}, "failed": {"barrier for electrons": "an error in a change of 1.63 eV, against a bar of 0.50 and 1.60 for predicting no change"}}, "known_limit": "Against 12 measured cases on GaN and SiC, ten of this method's conduction edges were within about 0.8 eV, as often high as low. MgO's was about 3 eV too low, and that of an oxide of Al and Ti 1.5 eV too high. So a change in the barrier for electrons between insulators was no better than predicting none. Where our DFT code holds a lanthanide's 4f shell in the core, it uses pslibrary's PAW files with an added f projector. That projector was set by agreement with VASP, so a repeat in VASP isn't wholly independent.", "caveats": ["The learned potential treated Tb as Y. DFT has Tb with its 4f shell in the core, so the edges leave out any 4f levels.", "By our own rule, a cell is partly crystallised if its cations' strongest Bragg peak is over half a perfect crystal's. Glassy ones have 0.15 to 0.4 of it, and some lie between.", "The hybrid's gaps of these glasses can miss those of real films by about 2 eV either way. Silica's is 9.9 eV against a measured 8.9 (Afanas'ev and Stesmans, 2000), and MgO's barriers on GaN are 2.3 eV for holes and 0.1 for electrons, against a measured 1.2 and 2.8 (Supardan and colleagues, 2019)."], "quench_ps": 14.1, "partly_crystallised": false, "density_g_cm3": 8.292, "optical_permittivity_zz": 3.644, "gap_ev": {"r2scan": 3.617, "hse06": 4.707, "dielectric_dependent_pbe0": 5.661, "dielectric_dependent_pbe0_with_vibrations": 5.541}, "cations": {"Lu": {"anions_around": 6.15, "median_bond_angstrom": 2.249}, "Tb": {"anions_around": 6.1, "median_bond_angstrom": 2.274}}, "largest_force_left_ev_angstrom": 0.052, "structure_from_learned_potential": {"lattice_angstrom": [[11.489, 0.0, 0.0], [0.0, 11.489, 0.0], [0.0, 0.0, 11.489]], "sites_fractional": [["Tb", 0.5661, 0.523, 0.9494], ["Tb", 0.2867, 0.4741, 0.8473], ["O", 0.2903, 0.8074, 0.6909], ["Lu", 0.797, 0.9893, 0.062], ["Lu", 0.7557, 0.5409, 0.6858], ["O", 0.1612, 0.7837, 0.9425], ["Tb", 0.6634, 0.023, 0.6122], ["Lu", 0.0679, 0.2136, 0.9558], ["O", 0.5046, 0.1394, 0.006], ["O", 0.8539, 0.4287, 0.8195], ["Tb", 0.3534, 0.9278, 0.3612], ["O", 0.2514, 0.7813, 0.4503], ["Tb", 0.9056, 0.5504, 0.4382], ["Lu", 0.4683, 0.2556, 0.8553], ["O", 0.7118, 0.571, 0.0651], ["O", 0.047, 0.8337, 0.7066], ["O", 0.3311, 0.5273, 0.4709], ["Tb", 0.1878, 0.3779, 0.4205], ["O", 0.3535, 0.2891, 0.5048], ["O", 0.7467, 0.3544, 0.1366], ["Lu", 0.0674, 0.9047, 0.0622], ["Lu", 0.5297, 0.0002, 0.8695], ["Tb", 0.3418, 0.0596, 0.0621], ["O", 0.858, 0.6903, 0.7453], ["O", 0.0963, 0.5472, 0.4155], ["O", 0.197, 0.1658, 0.0764], ["O", 0.5607, 0.3839, 0.3585], ["O", 0.3155, 0.3649, 0.2802], ["Lu", 0.0246, 0.3886, 0.7214], ["O", 0.1296, 0.967, 0.3583], ["Tb", 0.4369, 0.2347, 0.3514], ["O", 0.5606, 0.6204, 0.2932], ["Lu", 0.1479, 0.1163, 0.2478], ["O", 0.0096, 0.789, 0.1997], ["Lu", 0.6747, 0.7498, 0.3694], ["Lu", 0.6935, 0.304, 0.4805], ["Tb", 0.3122, 0.7507, 0.052], ["Tb", 0.9594, 0.1825, 0.5134], ["O", 0.1177, 0.2903, 0.584], ["Lu", 0.1528, 0.9218, 0.5479], ["O", 0.1415, 0.3535, 0.8661], ["O", 0.0836, 0.0203, 0.9144], ["Tb", 0.4476, 0.7362, 0.7761], ["Tb", 0.7671, 0.2503, 0.7802], ["Lu", 0.6772, 0.0195, 0.3302], ["Tb", 0.9384, 0.931, 0.3421], ["O", 0.3885, 0.888, 0.9297], ["O", 0.5943, 0.1427, 0.4452], ["O", 0.7617, 0.6563, 0.5272], ["O", 0.7861, 0.138, 0.9423], ["O", 0.6233, 0.6365, 0.8051], ["O", 0.8936, 0.8453, 0.9737], ["O", 0.1544, 0.0441, 0.6896], ["O", 0.401, 0.6321, 0.9329], ["O", 0.8503, 0.1121, 0.3688], ["O", 0.3795, 0.5756, 0.6954], ["O", 0.6282, 0.4083, 0.6206], ["Tb", 0.2332, 0.6471, 0.5921], ["Lu", 0.6879, 0.4869, 0.2506], ["O", 0.7525, 0.9037, 0.4711], ["O", 0.9752, 0.9978, 0.5462], ["Tb", 0.9737, 0.0168, 0.7561], ["O", 0.655, 0.9111, 0.9741], ["O", 0.596, 0.139, 0.7561], ["O", 0.352, 0.0965, 0.8249], ["O", 0.8169, 0.3816, 0.3601], ["Tb", 0.852, 0.7097, 0.1213], ["Tb", 0.2795, 0.1754, 0.6432], ["O", 0.3129, 0.0316, 0.5119], ["O", 0.7825, 0.1842, 0.5985], ["O", 0.9571, 0.5992, 0.0051], ["O", 0.9607, 0.209, 0.7698], ["O", 0.6394, 0.3467, 0.8984], ["O", 0.0555, 0.2465, 0.342], ["O", 0.989, 0.7642, 0.4495], ["O", 0.8896, 0.4381, 0.5898], ["O", 0.3503, 0.0924, 0.2543], ["O", 0.7736, 0.8721, 0.2285], ["Lu", 0.662, 0.2254, 0.0439], ["Lu", 0.2308, 0.9309, 0.8186], ["O", 0.539, 0.8892, 0.35], ["O", 0.3651, 0.3393, 0.7291], ["O", 0.125, 0.5607, 0.7356], ["O", 0.9631, 0.3059, 0.0727], ["Lu", 0.4437, 0.4333, 0.5903], ["O", 0.4187, 0.3984, 0.9603], ["Lu", 0.8602, 0.4456, 0.0033], ["Lu", 0.8802, 0.2425, 0.2315], ["Tb", 0.1352, 0.711, 0.3188], ["Lu", 0.8795, 0.8093, 0.5922], ["O", 0.8077, 0.6243, 0.2889], ["O", 0.9797, 0.0451, 0.1645], ["O", 0.2449, 0.9097, 0.142], ["O", 0.8021, 0.9364, 0.7188], ["Lu", 0.3979, 0.5323, 0.3012], ["O", 0.7183, 0.1166, 0.1785], ["O", 0.2877, 0.6514, 0.2126], ["Tb", 0.7315, 0.8034, 0.8379], ["Tb", 0.0225, 0.6892, 0.8434], ["O", 0.573, 0.8805, 0.733]]}, "structure_after_r2scan": {"lattice_angstrom": [[11.555, -0.11, -0.057], [-0.11, 11.397, 0.125], [-0.057, 0.125, 11.618]], "sites_fractional": [["Tb", 0.5653, 0.5206, 0.9512], ["Tb", 0.2877, 0.4684, 0.8476], ["O", 0.2898, 0.8075, 0.6898], ["Lu", 0.7986, 0.9887, 0.0655], ["Lu", 0.7546, 0.5393, 0.6869], ["O", 0.1606, 0.7812, 0.944], ["Tb", 0.6622, 0.0203, 0.613], ["Lu", 0.0579, 0.2133, 0.9585], ["O", 0.5063, 0.1351, 0.0039], ["O", 0.8605, 0.4299, 0.8179], ["Tb", 0.353, 0.9322, 0.3577], ["O", 0.2506, 0.7871, 0.4505], ["Tb", 0.905, 0.552, 0.4404], ["Lu", 0.4747, 0.2531, 0.8485], ["O", 0.7112, 0.5726, 0.0649], ["O", 0.0478, 0.8302, 0.7055], ["O", 0.3341, 0.5356, 0.469], ["Tb", 0.1869, 0.3801, 0.4213], ["O", 0.3516, 0.2959, 0.5073], ["O", 0.7415, 0.3555, 0.1383], ["Lu", 0.0695, 0.9032, 0.0616], ["Lu", 0.5327, 0.9952, 0.8749], ["Tb", 0.3348, 0.0689, 0.0589], ["O", 0.8573, 0.6887, 0.7453], ["O", 0.097, 0.5498, 0.4238], ["O", 0.1912, 0.1752, 0.0764], ["O", 0.5595, 0.3875, 0.3652], ["O", 0.3153, 0.3653, 0.2837], ["Lu", 0.0239, 0.387, 0.7191], ["O", 0.1301, 0.9702, 0.3542], ["Tb", 0.4342, 0.2329, 0.3596], ["O", 0.5623, 0.6232, 0.2863], ["Lu", 0.1446, 0.1245, 0.2461], ["O", 0.0084, 0.7889, 0.201], ["Lu", 0.6761, 0.7511, 0.3662], ["Lu", 0.6945, 0.3088, 0.4862], ["Tb", 0.3126, 0.7472, 0.0513], ["Tb", 0.9563, 0.1829, 0.5129], ["O", 0.1172, 0.2912, 0.5845], ["Lu", 0.1536, 0.9243, 0.5446], ["O", 0.1378, 0.3499, 0.8652], ["O", 0.0925, 0.0207, 0.9142], ["Tb", 0.4464, 0.7347, 0.7771], ["Tb", 0.7696, 0.2474, 0.7804], ["Lu", 0.6788, 0.0226, 0.3332], ["Tb", 0.9394, 0.9298, 0.3399], ["O", 0.3906, 0.8802, 0.9241], ["O", 0.5969, 0.1436, 0.4463], ["O", 0.7625, 0.6542, 0.5273], ["O", 0.788, 0.1388, 0.9451], ["O", 0.6227, 0.6315, 0.8036], ["O", 0.8956, 0.8505, 0.9742], ["O", 0.1561, 0.0407, 0.6873], ["O", 0.3987, 0.6264, 0.9332], ["O", 0.853, 0.1105, 0.367], ["O", 0.3768, 0.5747, 0.6947], ["O", 0.6254, 0.4061, 0.625], ["Tb", 0.231, 0.6473, 0.5914], ["Lu", 0.6868, 0.4866, 0.2516], ["O", 0.7521, 0.9028, 0.4713], ["O", 0.9765, 0.9963, 0.5448], ["Tb", 0.9783, 0.0119, 0.7575], ["O", 0.6582, 0.9053, 0.9769], ["O", 0.5996, 0.136, 0.7581], ["O", 0.3543, 0.0956, 0.8243], ["O", 0.816, 0.3816, 0.3601], ["Tb", 0.8497, 0.7103, 0.1208], ["Tb", 0.2783, 0.1783, 0.645], ["O", 0.3136, 0.0418, 0.5044], ["O", 0.782, 0.1813, 0.5985], ["O", 0.9523, 0.6002, 0.0063], ["O", 0.9605, 0.2057, 0.7703], ["O", 0.6458, 0.3491, 0.898], ["O", 0.0537, 0.251, 0.3415], ["O", 0.9888, 0.7638, 0.4508], ["O", 0.8813, 0.43, 0.5889], ["O", 0.3468, 0.0988, 0.2493], ["O", 0.7724, 0.872, 0.2303], ["Lu", 0.6625, 0.2233, 0.043], ["Lu", 0.2342, 0.9286, 0.8178], ["O", 0.539, 0.8913, 0.3507], ["O", 0.3664, 0.3398, 0.7291], ["O", 0.123, 0.5581, 0.7343], ["O", 0.958, 0.3099, 0.0735], ["Lu", 0.4442, 0.4377, 0.5899], ["O", 0.4214, 0.3881, 0.9573], ["Lu", 0.8538, 0.4463, 0.0001], ["Lu", 0.8764, 0.247, 0.2328], ["Tb", 0.1363, 0.7124, 0.3196], ["Lu", 0.8796, 0.8094, 0.5911], ["O", 0.8066, 0.6253, 0.2904], ["O", 0.9816, 0.0449, 0.1596], ["O", 0.2483, 0.909, 0.1377], ["O", 0.8038, 0.9347, 0.7164], ["Lu", 0.3998, 0.5336, 0.3023], ["O", 0.7222, 0.1164, 0.1788], ["O", 0.2855, 0.6502, 0.216], ["Tb", 0.7339, 0.8014, 0.839], ["Tb", 0.0243, 0.6834, 0.841], ["O", 0.5763, 0.8794, 0.7376]]}, "run_times": ["r²SCAN and HSE06 on the channel's crystal in our DFT code (4 atoms): 11 s on 16 vCPUs (Intel Xeon).", "melt, quench and vibrations of the glass with PET-MAD, 6 runs (100 atoms): 1,041 to 2,554 s each on 4 vCPUs (AMD EPYC).", "r²SCAN relaxation of the glass in our DFT code, 6 runs (100 atoms): 253 to 709 s each on 16 vCPUs (Intel Xeon).", "levels of the glass in our DFT code, once with HSE06 and twice with dielectric-dependent PBE0, 6 runs (100 atoms): 587 to 785 s each on 16 vCPUs (Intel Xeon).", "melt and quench of the insulator on the channel with PET-MAD, 10 runs (282 atoms): 692 to 1,531 s each on 16 vCPUs (AMD EPYC, Intel Xeon).", "r²SCAN relaxation of the stack in our DFT code, 10 runs (372 atoms): 395 to 1,055 s each on 16 vCPUs (Intel Xeon)."]}